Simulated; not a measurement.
{"what": "the Hf 4f and O 1s XPS lines at a defect", "defect": "a vacancy of O", "place": "4.2 Å from the electrode's outer plane at interface 1, in the amorphous HfO₂", "stack": "amorphous HfO₂ between TiN(001) electrodes with 5.2 more O per nm²", "series": ["XPS lines: A vacancy of O, in a stack of amorphous HfO₂ between TiN(001) electrodes with 5.2 more O per nm², by its depth"], "model": "The clean cell has 301 atoms and an area of 116 Å², with sides of 10.8 and 10.8 Å. It repeats the electrode and the oxide with no vacuum, so it's a shorted capacitor with two interfaces, whose outer planes of metal are 20.0 Å apart. The electrode is 5 atomic planes of rock-salt TiN(001). It has r²SCAN's lattice. The oxide has 6 O atoms beyond its formula for each interface. So thin a glass lies partly in layers along the electrodes. In r²SCAN this glass's bands lie about 0.3 eV higher in its middle than near its faces, which a charged defect feels. The learned potential PET-MAD melted the oxide and cooled it over 19 ps to its bulk's density, with springs that kept the electrode whole and the layers from mixing. r²SCAN took the lowest of 3 such stacks, tried 14 local disturbances on it (none of the last round lowered it by over 0.06 eV), and relaxed its atoms and period. It is one model, and a real interface has many structures. A barrier comes from a straight line through the oxide's inner potentials, extended towards the metal, though in a glass they can bend. ", "method": "XPS binding energies by ΔSCF in VASP 6.6.1, with plane waves to 420 eV and PAW potentials, in the meta-GGA r²SCAN, the meta-GGA LAK and the GGA PBEsol, each self-consistent. A binding energy is the total energy with one core electron taken from one atom, less the ground state's, with the atoms held. The valence electrons relax about the hole. The hole is spherical and has no spin, and the other core electrons are frozen, so there are no multiplets, spin–orbit splittings, satellites or widths. The structures were relaxed beforehand in our DFT code's r²SCAN. The runs have the one k-point (¼, ¼, 0), 0.2 eV of Gaussian smearing and no spin. The electron goes to the Fermi level, so the cell stays neutral. The hole's periodic images are removed by this study's own model of a Gaussian charge between grounded plates, with the oxide's calculated optical permittivity. The metal's electrons screen the hole, partly on its own atom, whose gain is counted in the bands within about 1 eV of the Fermi level. Holes are made only in the metal and within about 5.5 Å of it, since in so small a cell a further one and its images can pull the oxide's conduction band down to the Fermi level. The defect has the lowest form that a search found near its site, from starts that were built by rule or proposed by learned potentials. It's named as it was built, and its bonds show what it became. Only a few of the added and near atoms have a hole. Most near ones were picked for a bond to an added atom or for the largest change of their potential in our DFT code, so they aren't typical. The Fermi level sets its charge. Its own images are removed by that model too, with the static permittivity and a charge that is fitted to the far atoms' levels. The PAW files are Hf_sv_GW, N, O and Ti_sv. Where mixing didn't settle, a run went on by direct minimisation, and any error from FEXCP is that first try's.", "known_errors": "Against measurements, this study's HSE06 values (r²SCAN's at metals) were off on average by 0.32 eV (28.4%) in 55 shifts of atoms at interfaces or defects (with the right sign in 50 of the 51 of 0.3 eV or more), 0.33 eV (12.1%) in 16 shifts between layers (with the right sign in 16 of the 16 of 0.3 eV or more) and 0.42 eV (42% of a typical shift of 1 eV) in 38 lines counted from another element's or from a metal's Fermi level. Our marks are 25% with nine right signs in ten for each of the first two groups, and 0.5 eV for the third. By those, the first misses. Without GeO₂'s values, whose miss led us to change Ge's PAW file, the first group was 0.29 eV (26.6%) off, and the first misses. 49 more measured values have no calculated one. A measured peak's assignment to a bonding is itself often inferred, and some were measured on another shell, as Ga's and Ge's 3d. Of the shifts in the first two groups, O's 12 were 0.50 eV (32.1%) off. As a test of the frozen core, HSE06's shifts between gas molecules were set against all-electron ΔSCF in PySCF: Hf 4f was, on average over 3 shifts, 0.29 eV (21%) too large; O 1s was, on average over 15 shifts, 0.02 eV (1%) off. The oxide's binding energies include this model's interface dipole, and are probably too high: against 18 measurements, such stacks' barriers for electrons in our DFT code's HSE06 were 0.8 eV off on average (25%) with oxidised interfaces and 1.3 eV (42%) with stoichiometric ones, mostly too low. In r²SCAN, in two stacks on Ru, a 4 × 4 mesh of k-points lowered the metal's line by 0.12 to 0.13 eV, which can be most of a metal atom's shift, and six of the oxide's by up to 0.06 eV (6% of a shift of 1 eV). In four stacks, twice the area moved eight of the oxide's lines by −0.07 to +0.12 eV. It raised most those whose hole draws part of an electron into the oxide, as happens where the barrier is low. ", "notes": ["With the defect, 9 bonds beyond the defect's own atoms have formed or broken, so the changes include a rearrangement of the stack.", "In r²SCAN this glass's bands lie about 0.3 eV higher in its middle than near its faces, which a charged defect feels. "], "conventions": "A shift is positive where the binding energy is higher, and counts from a layer's mean line in the clean stack: Hf 4f and O 1s from that of the amorphous HfO₂. A mean line is that of the layer's regular inner atoms, with their mean initial state and the mean screening of up to three of them. In the oxide they are those 3 to 5.5 Å from the metal, which screens them more than it would a thick film, and so unevenly that this zero is uncertain by a few tenths of an eV. A shift's initial-state part is that of the core's Kohn–Sham level in the ground state, and its final-state part is the rest, which comes from how the hole is screened. Each binding energy is calculated as a difference from the same line in a gas, and put on an absolute scale by the measured O 1s at 539.9 eV in H₂O (as given in Huang, J. Chem. Theory Comput., 20, 7990, 2024). A shift uses no measured value. Bader charges are our DFT code's, in r²SCAN, without the hole. Atoms keep their numbers in the clean stack. A depth counts from the plane that divides two layers, which an interface's own atoms can lie on either side of. Added atoms follow the last. A change is an atom's binding energy with the defect, less its own in the clean stack. Places in Å count from the defect's centre, with z across the layers.", "mean_lines_of_the_clean_stack": [{"line": "Hf 4f", "layer": "amorphous HfO₂", "inner_atoms": 15, "of_which_a_hole_counts_in_the_mean": 3, "shift_eV": "the zero", "Hf 4f binding energy from the Fermi level, less that of gaseous HfF₄ from the vacuum, eV": {"r²SCAN": -8.79, "LAK": -8.65, "PBEsol": -8.79}, "standard_deviation_of_their_initial_state_shifts_in_PBEsol_eV": 0.24, "part of the line that is screening by the other layers, in the continuum model, eV": -0.33}, {"line": "O 1s", "layer": "amorphous HfO₂", "inner_atoms": 31, "of_which_a_hole_counts_in_the_mean": 3, "shift_eV": "the zero", "O 1s binding energy from the Fermi level, eV": {"r²SCAN": 530.04, "LAK": 530.01, "PBEsol": 530.18}, "standard_deviation_of_their_initial_state_shifts_in_PBEsol_eV": 0.27, "part of the line that is screening by the other layers, in the continuum model, eV": -0.31}], "the_same_atoms_in_the_clean_stack": [{"atom": "Hf280", "place": "5.5 Å into the amorphous HfO₂ from the electrode's outer plane at interface 1", "bonds_angstrom": {"O165": 2.042, "O286": 2.043, "O196": 2.048, "O268": 2.059, "O290": 2.097, "O135": 2.19}, "bader_charge": 2.66, "Hf 4f shift, eV": {"r²SCAN": -0.46, "LAK": -0.44, "PBEsol": -0.45}, "parts_of_PBEsol's_shift_eV": {"initial_state": -0.54, "final_state": 0.09}, "Hf 4f binding energy from the Fermi level, less that of gaseous HfF₄ from the vacuum, eV": {"r²SCAN": -9.25, "LAK": -9.09, "PBEsol": -9.24}, "its_gain_of_electrons_with_the_hole_in_r²SCAN": 0.12}, {"atom": "O236", "place": "4.4 Å into the amorphous HfO₂ from the electrode's outer plane at interface 1", "bonds_angstrom": {"Hf154": 2.038, "Hf211": 2.141, "Hf199": 2.243}, "bond_angles_degrees": [103, 115, 135], "bader_charge": -1.34, "O 1s shift, eV": {"r²SCAN": -0.19, "LAK": -0.17, "PBEsol": -0.19}, "parts_of_PBEsol's_shift_eV": {"initial_state": -0.13, "final_state": -0.06}, "O 1s binding energy from the Fermi level, eV": {"r²SCAN": 529.85, "LAK": 529.84, "PBEsol": 529.99}, "its_gain_of_electrons_with_the_hole_in_r²SCAN": 0.0}, {"atom": "O286", "place": "4.1 Å into the amorphous HfO₂ from the electrode's outer plane at interface 1", "bonds_angstrom": {"Hf191": 1.992, "Hf280": 2.043, "Hf160": 2.146}, "bond_angles_degrees": [101, 108, 112], "bader_charge": -1.29, "O 1s shift, eV": {"r²SCAN": -0.43, "LAK": -0.43, "PBEsol": -0.41}, "parts_of_PBEsol's_shift_eV": {"initial_state": -0.42, "final_state": 0.01}, "O 1s binding energy from the Fermi level, eV": {"r²SCAN": 529.61, "LAK": 529.58, "PBEsol": 529.77}, "its_gain_of_electrons_with_the_hole_in_r²SCAN": 0.0}, {"atom": "O142", "place": "5.1 Å into the amorphous HfO₂ from the electrode's outer plane at interface 1", "bonds_angstrom": {"Hf201": 2.053, "Hf134": 2.063, "Hf187": 2.122}, "bond_angles_degrees": [105, 115, 136], "bader_charge": -1.34, "O 1s shift, eV": {"r²SCAN": 0.24, "LAK": 0.24, "PBEsol": 0.23}, "parts_of_PBEsol's_shift_eV": {"initial_state": 0.19, "final_state": 0.04}, "O 1s binding energy from the Fermi level, eV": {"r²SCAN": 530.27, "LAK": 530.25, "PBEsol": 530.41}, "its_gain_of_electrons_with_the_hole_in_r²SCAN": 0.0}], "with_the_defect": [{"place": "4.2 Å into the amorphous HfO₂ from the electrode's outer plane at interface 1", "new_bonds_angstrom": {"N120–Hf201": 2.5, "O132–Hf201": 2.08, "O142–Hf280": 2.21, "Hf154–O170": 2.2, "Hf160–O236": 1.98, "Hf176–O223": 2.79, "Hf176–O292": 2.19, "Hf201–O291": 2.42, "Hf208–O231": 2.61}, "broken_bonds_angstrom": {"Hf134–O219": 2.96, "O142–Hf201": 3.24, "Hf154–O264": 3.18, "Hf160–O230": 3.68, "Hf160–O282": 3.68, "Hf164–O192": 3.23, "Hf199–O236": 3.26, "Hf211–O253": 3.12}, "atoms_with_a_hole": [{"atom": "Hf280", "which": "2.1 Å from the defect's centre", "place": "5.4 Å into the amorphous HfO₂ from the electrode's outer plane at interface 1", "bonds_angstrom": {"O165": 1.98, "O268": 1.987, "O290": 2.096, "O286": 2.112, "O196": 2.168, "O142": 2.214}, "bader_charge": 2.71, "Hf 4f shift, eV": {"r²SCAN": -0.14, "LAK": -0.15, "PBEsol": -0.12}, "parts_of_PBEsol's_shift_eV": {"initial_state": -0.21, "final_state": 0.09}, "Hf 4f binding energy from the Fermi level, less that of gaseous HfF₄ from the vacuum, eV": {"r²SCAN": -8.93, "LAK": -8.79, "PBEsol": -8.91}, "its_gain_of_electrons_with_the_hole_in_r²SCAN": 0.25, "change_eV": {"r²SCAN": 0.32, "LAK": 0.29, "PBEsol": 0.32}, "parts_of_PBEsol's_change_eV": {"initial_state": 0.33, "final_state": -0.01}}, {"atom": "O236", "which": "4.9 Å from the defect's centre", "place": "4.4 Å into the amorphous HfO₂ from the electrode's outer plane at interface 1", "bonds_angstrom": {"Hf160": 1.977, "Hf154": 2.187, "Hf211": 2.308}, "bond_angles_degrees": [98, 117, 124], "bader_charge": -1.35, "O 1s shift, eV": {"r²SCAN": 0.53, "LAK": 0.59, "PBEsol": 0.47}, "parts_of_PBEsol's_shift_eV": {"initial_state": 0.5, "final_state": -0.03}, "O 1s binding energy from the Fermi level, eV": {"r²SCAN": 530.57, "LAK": 530.6, "PBEsol": 530.65}, "its_gain_of_electrons_with_the_hole_in_r²SCAN": 0.0, "change_eV": {"r²SCAN": 0.72, "LAK": 0.76, "PBEsol": 0.66}, "parts_of_PBEsol's_change_eV": {"initial_state": 0.63, "final_state": 0.03}}, {"atom": "O286", "which": "2.2 Å from the defect's centre", "place": "4.1 Å into the amorphous HfO₂ from the electrode's outer plane at interface 1", "bonds_angstrom": {"Hf160": 2.029, "Hf280": 2.112, "Hf191": 2.16}, "bond_angles_degrees": [102, 105, 152], "bader_charge": -1.35, "O 1s shift, eV": {"r²SCAN": 0.52, "LAK": 0.57, "PBEsol": 0.45}, "parts_of_PBEsol's_shift_eV": {"initial_state": 0.43, "final_state": 0.02}, "O 1s binding energy from the Fermi level, eV": {"r²SCAN": 530.56, "LAK": 530.58, "PBEsol": 530.63}, "its_gain_of_electrons_with_the_hole_in_r²SCAN": 0.0, "change_eV": {"r²SCAN": 0.95, "LAK": 1.01, "PBEsol": 0.86}, "parts_of_PBEsol's_change_eV": {"initial_state": 0.85, "final_state": 0.01}}, {"atom": "O142", "which": "2.0 Å from the defect's centre", "place": "5.0 Å into the amorphous HfO₂ from the electrode's outer plane at interface 1", "bonds_angstrom": {"Hf187": 2.079, "Hf134": 2.195, "Hf280": 2.214}, "bond_angles_degrees": [103, 114, 128], "bader_charge": -1.39, "O 1s shift, eV": {"r²SCAN": 0.12, "LAK": 0.16, "PBEsol": 0.08}, "parts_of_PBEsol's_shift_eV": {"initial_state": 0.07, "final_state": 0.01}, "O 1s binding energy from the Fermi level, eV": {"r²SCAN": 530.16, "LAK": 530.17, "PBEsol": 530.26}, "its_gain_of_electrons_with_the_hole_in_r²SCAN": 0.0, "change_eV": {"r²SCAN": -0.11, "LAK": -0.09, "PBEsol": -0.15}, "parts_of_PBEsol's_change_eV": {"initial_state": -0.13, "final_state": -0.02}}], "near_atoms_angstrom": {"O142": [-0.97, 1.51, 0.86], "Hf280": [1.18, 1.17, 1.27], "O286": [2.18, -0.15, -0.04], "Hf187": [-1.88, -0.14, 1.75], "O290": [0.15, 0.01, 2.68], "O230": [1.09, 1.04, -2.33], "O268": [1.56, 2.41, -0.24], "O233": [-2.88, -0.6, -0.02], "O282": [-0.85, -1.67, -2.28], "O244": [-1.11, -1.95, 1.95], "Hf160": [2.51, -1.99, -0.83], "O292": [1.33, -3.09, 0.4], "Hf201": [0.3, 2.99, -1.73], "Hf191": [3.02, 1.21, -1.5], "O192": [-1.52, 2.34, -2.29], "O252": [-1.3, -3.43, -0.31], "Hf262": [-2.62, -2.14, -1.47], "O236": [3.98, -2.81, 0.21]}, "PBEsol's initial-state changes of the near atoms' lines, with no hole, eV": {"O142 1s": -0.13, "Hf280 4f": 0.33, "O286 1s": 0.85, "Hf187 4f": 0.09, "O290 1s": 0.16, "O230 1s": -0.18, "O268 1s": 0.11, "O233 1s": 0.15, "O282 1s": -0.25, "O244 1s": 0.18, "Hf160 4f": -0.01, "O292 1s": 0.65, "Hf201 4f": 0.16, "Hf191 4f": 0.58, "O192 1s": -0.18, "O252 1s": 0.28, "Hf262 4f": -0.06}}], "agreement_of_the_functionals_on_the_changes": {"margin": 0.1, "all methods": {"on_each_atom's_sign": {"agree": 3, "disagree": 0, "too_close_to_tell": 1}, "on_each_pair's_order": {"agree": 6, "disagree": 0}}, "LAK against r²SCAN": {"on_each_atom's_sign": {"agree": 3, "disagree": 0, "too_close_to_tell": 1}, "on_each_pair's_order": {"agree": 6, "disagree": 0}, "mean_difference": 0.0225, "mean_absolute_difference_as_percent_of_the_mean_size": 7.1, "mean_absolute_difference_in_changes_between_atoms_as_percent_of_their_mean_size": 8.1}, "PBEsol against r²SCAN": {"on_each_atom's_sign": {"agree": 4, "disagree": 0}, "on_each_pair's_order": {"agree": 6, "disagree": 0}, "mean_difference": -0.0475, "mean_absolute_difference_as_percent_of_the_mean_size": 9.0, "mean_absolute_difference_in_changes_between_atoms_as_percent_of_their_mean_size": 8.1}}, "median minutes for one hole on 32 CPUs, with each functional starting from the last one's orbitals": {"PBEsol": 14.8, "r²SCAN": 9.8, "LAK": 8.6}, "run_times": ["single points of the ground state in VASP, in PBEsol, then r²SCAN, then LAK, 2 runs (300 to 301 atoms): 2,201 to 3,814 s each on 32 vCPUs (AMD EPYC).", "single points with a core hole in VASP, in PBEsol, then r²SCAN, then LAK, 13 runs (300 to 301 atoms): 1,320 to 19,616 s each on 32 vCPUs (AMD EPYC, Intel Xeon)."]}